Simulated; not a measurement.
{"formula": "Zr3Zn3Al2", "space_group": "Cmcm", "property": "electric field gradients and quadrupole couplings", "method": {"name": "r²SCAN", "program": "dft", "known_error": "In our tests on 74 crystals, 83 quadrupole couplings of various elements lay typically 10% from the measured ones, and within 25% four times in five, though small ones can be far off."}, "notes": ["The gradients are for atoms at rest. Vzz is the tensor's principal value of largest size. A coupling is the size of eQVzz/h, for the isotope's tabulated quadrupole moment Q (Stone, IAEA, INDC(NDS)-0833, 2021). A site's number counts its element's sites in the structure's order."], "caution": "Some of these results are doubtful; see the notes after them.", "values": {"sites": {"Zr1": {"Vzz_1e21_V_per_m2": 6.1, "asymmetry": 0.48, "isotope": "91Zr", "quadrupole_coupling_size_MHz": 26.0, "highest_NQR_line_MHz": 7.48}, "Zr2": {"Vzz_1e21_V_per_m2": -5.74, "asymmetry": 0.21, "isotope": "91Zr", "quadrupole_coupling_size_MHz": 24.4, "highest_NQR_line_MHz": 7.27}, "Zn1": {"Vzz_1e21_V_per_m2": 4.26, "asymmetry": 0.89, "isotope": "67Zn", "quadrupole_coupling_size_MHz": 12.6, "highest_NQR_line_MHz": 3.38}, "Zn2": {"Vzz_1e21_V_per_m2": 3.2, "asymmetry": 0.77, "isotope": "67Zn", "quadrupole_coupling_size_MHz": 9.43, "highest_NQR_line_MHz": 2.59}, "Al": {"Vzz_1e21_V_per_m2": 1.48, "asymmetry": 0.78, "Vzz_axis": "at 76° to its shortest bond (to Zn)", "isotope": "27Al", "quadrupole_coupling_size_MHz": 5.26, "highest_NQR_line_MHz": 1.44}}}, "structure": {"cell": {"a": 4.064, "b": 10.345, "c": 13.627}, "sites": [["Zr", "4c", 0, 0.1445, 0.25], ["Zr", "8f", 0, 0.4304, 0.121], ["Zn", "4c", 0, 0.8563, 0.25], ["Zn", "8f", 0, 0.1049, 0.0401], ["Al", "8f", 0, 0.283, 0.596]], "relaxed_in": "r²SCAN", "starting_structure": "a calculated one from the Alexandria database"}, "ground_state": {"method": "r²SCAN", "program": "dft", "energy_above_hull_meV_per_atom": 52, "magnetic_order": "none"}, "notes_on_the_results": {"notes": ["By Löwdin's projections, Al's p orbital along the axis of Vzz holds 0.95 electrons, and the two across it 1.03 each on average. These counts move charge from anions to cations, so they compare only between sites with like neighbours, and to about 0.03 electron. In our tests an imbalance of under 0.2 electron followed the gradient poorly.", "At Zr1, Zr2, Zn1 and Zn2, a coarser mesh of k-points may change the gradient by up to a quarter, or by 0.04 × 10²¹ V/m² where it is small.", "Where the asymmetry is near 1, Vzz's sign and axis say little."]}, "run_times": {"this_property": ["r²SCAN single point with electric field gradients, 2 runs (16 atoms): 15 s (300 k-points) and 22 s (648 k-points) on 16 vCPUs (AMD EPYC).", "r²SCAN single point (16 atoms, 300 k-points): 18 s on 16 vCPUs (AMD EPYC).", "Together these used 15 vCPU-minutes."]}}